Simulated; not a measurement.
{"title": "On α-AlF₃(01-12) at its fivefold site, one Al atom takes 2 Me₂amd in exchange for the surface's halide", "sort": "ligand exchange", "process": "A model of a step in thermal atomic layer etching. Materials and reagents are varied systematically, so this pair needn't be a known or workable etch.", "surface": "α-AlF₃(01-12) at its fivefold site. The reacting atom is one of the top Al atoms, chosen for its low coordination. It starts with 5 F as neighbours, of which no F is terminal.", "notation": "Each energy is that of its equation's right side less the left, so it's negative where energy is released. What isn't in square brackets is a gas. Me₂amd is N,N'-dimethylacetamidinate.", "series": [{"series": "On fluorides and fluorinated surfaces, a metal atom takes 2 Me₂amd in exchange for the surface's halide", "what_changes": "the surface", "here": "α-AlF₃(01-12) at its fivefold site"}, {"series": "On surfaces of AlF₃, a metal atom takes 2 Me₂amd in exchange for the surface's halide", "what_changes": "the face or the site", "here": "α-AlF₃(01-12) at its fivefold site"}, {"series": "On the fivefold site of the (01-12) face of a trifluoride of corner-sharing octahedra, a metal atom takes 2 Me₂amd in exchange for the surface's halide", "what_changes": "the compound", "here": "AlF₃"}, {"series": "On α-AlF₃(01-12) at its fivefold site, one Al atom takes 2 of an anionic ligand in exchange for the surface's halide", "what_changes": "the ligand", "here": "Me₂amd"}, {"series": "On α-AlF₃(01-12) at its fivefold site, one Al atom takes one Me₂amd after another", "what_changes": "their number", "here": 2}], "method": {"slab": "The slab was cut from the crystal, at r²SCAN+rVV10's lattice, as a stoichiometric and nonpolar one whose ending the learned potential PET-MAD chose. Both its sides were relaxed in r²SCAN+rVV10 before its lowest atoms were held. For this record DFT relaxed all but the 56 held atoms of the slab's 192 (Al₄₈F₁₄₄), in a periodic cell of 13.87 by 13.87 Å at 88° (1.92 nm²) that is 30 Å high.", "dft": "Plane-wave PAW DFT in our DFT code, with a cutoff of 570 eV (around which the plane waves fade out), the Γ point alone, Gaussian smearing of 0.02 eV and a dipole correction. Each gas is one molecule in a box, at the same cutoff. Structures were converged on r²SCAN+rVV10's own forces, to 0.03 eV/Å unless a doubt says otherwise, by our optimiser, in which a learned potential only chooses the next point. Each energy is then a single point with a search for lower electronic states, magnetic ones included. The values in HSE06-D3(BJ), rev-vdW-DF2, RPBE and ωB97M-V are such single points on r²SCAN+rVV10's structures, and not those methods' own minima or saddles. RPBE has no dispersion term, so can put a state that dispersion binds, as it does a large adsorbed molecule, far too high.", "search": "Each changed surface was searched with the potential PET-MAD-S 1.6, learned from r²SCAN without spin, with D3(BJ) added, in 144 to 576 relaxations from random starts, short hot dynamics, ligands placed anew and hops of anions. Only forms in which every ligand is whole and bonded to the reacting atom, and no other metal atom has moved by over 1.6 Å, were counted. Those counts include a deeper search, from new starts and with more moves of anions, for the surface with 2 Me₂amd on its Al atom and 2 F fewer and the surface without its Al atom and 3 F. The vacancy was also searched without the limit on moves. More starts were then made from these states' forms and their relatives' (with other ligands, or more or fewer, on this slab or a like one), and most were first relaxed and ranked with a second learned potential. Such a start led DFT to the given form of [the surface with 2 Me₂amd on its Al atom and 2 F fewer] and [the surface without its Al atom and 3 F, with its other metal atoms free to change sites]. This record's counts and times leave out that ranking, and the starts that weren't kept. Molecules' shapes and spins were searched with the learned potential OrbMol-v2. DFT relaxed the lowest one or few of each, and its own lowest is given. A lower form may exist.", "crystal": "The bulk crystal is AlF₃ in the space group R-3c, relaxed in r²SCAN+rVV10, with a 5×5×5 mesh of k-points."}, "known_errors": ["This sort missed our check against the temperatures at which chlorosilanes and TiCl₄ begin to etch fluoride powders, which tests only an order. Over 17 cases, the energy of an atom's whole removal from one flat face in r²SCAN+rVV10 put 28 of 38 like pairs (74%) in the measured order, where the mark was 75% and chance gives 50%. Those cases rest on seven slabs, and no other ligand or sort of surface was tested.", "A search with twice the effort and another seed led DFT to a form of one of the changed surfaces over 0.1 eV lower in 11 of 46 repeated cases (by up to 1.33 eV). Those repeats were made without any deeper search. On halides, slabs with 1.5 to 2.1 times the atoms changed 12 cases' energies by 0.076 eV on average (2.1% of their mean size), and by at most 0.22. VASP, on the same structures and where it found the same total moments, changed 26 cases' energies by 0.035 eV on average (1.3% of their mean size), and by at most 0.18. A finer k-mesh changed 24 cases' energies by 0.007 eV on average (0.2% of their mean size), and by at most 0.08.", "With two or more ligands on the atom, one search alone can miss a far lower form. ", "Molecules and crystals passed our check of the changes between like cases, against measured or tabulated enthalpies, which include the vibrations that these energies lack. r²SCAN+rVV10's mean errors, with their shares of the enthalpies' mean size, were 0.17 eV (5%) for 19 sublimations of halides, 0.10 eV (9%) for 13 gaseous dimers and adducts, 0.31 eV (33%) for 9 gas reactions that each exchange two to four F for Cl (half of it from InF₃ alone) and 0.33 eV (35%) for 4 reactions that form gaseous acetylacetonates. In the first two groups its values mostly lie above the enthalpies. On r²SCAN+rVV10's structures the four shares were 4, 8, 50 and 52% in HSE06-D3(BJ); 11, 10, 39 and 46% in rev-vdW-DF2; 43, 42, 41 and 53% in RPBE; 4, 5, 35 and 24% in ωB97M-V.", "Energies are electronic ones, extrapolated to no smearing, with no zero-point, thermal or entropy terms and no spin–orbit coupling. They hold for this slab and coverage, and the slab's size wasn't varied for this case.", "These are differences between minima. No barrier was calculated, nor any decomposition of the ligands, and each gas is the one written molecule, though some would condense or form larger ones."], "values": [{"quantity": "energy to take up the last ligand from its acid", "definition": "[the surface with 1 Me₂amd on its Al atom and 1 F fewer] + H(Me₂amd) → [the surface with 2 Me₂amd on its Al atom and 2 F fewer] + HF", "eV": {"r²SCAN+rVV10": 1.76, "HSE06-D3(BJ)": 1.91, "rev-vdW-DF2": 1.8, "ωB97M-V": 1.6}}, {"quantity": "energy for the atom to leave with its ligands", "definition": "[the surface with 2 Me₂amd on its Al atom and 2 F fewer] → [the surface without its Al atom and 3 F] + AlF(Me₂amd)₂", "eV": {"r²SCAN+rVV10": 5.12, "HSE06-D3(BJ)": 4.34, "rev-vdW-DF2": 4.05, "ωB97M-V": 5.12}}, {"quantity": "energy for the atom to leave as its plain halide", "definition": "[the starting surface] → [the surface without its Al atom and 3 F] + AlF₃", "eV": {"r²SCAN+rVV10": 5.7, "HSE06-D3(BJ)": 5.23, "rev-vdW-DF2": 4.76, "RPBE": 3.24, "ωB97M-V": 5.46}, "agreement": "The 4 methods with dispersion agree on the sign, and span 0.94 eV, or 16% of r²SCAN+rVV10's value. RPBE, without dispersion, has the same sign as r²SCAN+rVV10."}, {"quantity": "energy of the whole removal from this site", "definition": "[the starting surface] + 2 H(Me₂amd) → [the surface without its Al atom and 3 F] + AlF(Me₂amd)₂ + 2 HF", "eV": {"r²SCAN+rVV10": 5.89, "HSE06-D3(BJ)": 5.3, "rev-vdW-DF2": 5.0, "RPBE": 3.77, "ωB97M-V": 5.68}, "agreement": "The 4 methods with dispersion agree on the sign, and span 0.89 eV, or 15% of r²SCAN+rVV10's value. RPBE, without dispersion, has the same sign as r²SCAN+rVV10."}, {"quantity": "energy of the vacancy's healing", "definition": "[the surface without its Al atom and 3 F] → [the surface without its Al atom and 3 F, with its other metal atoms free to change sites]", "eV": {"r²SCAN+rVV10": -0.71, "HSE06-D3(BJ)": -0.54, "rev-vdW-DF2": -0.72, "RPBE": -0.78, "ωB97M-V": -0.74}, "agreement": "The 4 methods with dispersion agree on the sign, and span 0.20 eV, or 28% of r²SCAN+rVV10's value. RPBE, without dispersion, has the same sign as r²SCAN+rVV10."}, {"quantity": "energy of the whole removal from the bulk crystal", "definition": "[one Al atom's share of the bulk crystal] + 2 H(Me₂amd) → AlF(Me₂amd)₂ + 2 HF", "eV": {"r²SCAN+rVV10": 3.63, "HSE06-D3(BJ)": 3.2, "rev-vdW-DF2": 3.08, "RPBE": 2.34, "ωB97M-V": 3.47}, "agreement": "The 4 methods with dispersion agree on the sign, and span 0.55 eV, or 15% of r²SCAN+rVV10's value. RPBE, without dispersion, has the same sign as r²SCAN+rVV10."}], "notes": ["In the search for the surface with 2 Me₂amd on its Al atom and 2 F fewer, the learned potential met a form 2.48 eV below the given one, in which a ligand was no longer bonded to the reacting atom, and which DFT didn't calculate. That form was passed over, so the state may be metastable.", "The energies of leaving and removal are to the vacancy at the atom's own site. Adding the energy of healing gives them once its neighbours have moved."], "states": {"about": "All of these are r²SCAN+rVV10's, unless a key names another method. An atom's number is its place in the cell, and a bonded neighbour is any atom within about 1.3 times the sum of the covalent radii. A slab's gap and edges are those of the whole thin slab at its k-points, surface states and underside included, so they aren't the material's own. Where a molecule has no bound empty level, its LUMO is a state of its box. The dipole is the whole cell's, and is positive where its positive end is on top. Numbers differ from state to state. Positions are those of the reacting atom, its ligands and their bonded neighbours, or of the atoms around a vacancy, with the vacuum along +z.", "each": [{"state": "the starting surface", "formula": "Al₄₈F₁₄₄", "bonded_neighbours_Å": {"Al16": "F102 1.73, F103 1.75, F101 1.76, F100 1.76, F104 1.76"}, "bonds_that_tie_it_to_the_surface_Å": {"Al16": [1.73, 1.75, 1.76, 1.76, 1.76]}, "bader_charges_e": {"Al16": 2.66}, "gap_eV": {"r²SCAN+rVV10": 6.76, "HSE06-D3(BJ)": 8.2}, "band_edges_from_the_vacuum_eV": {"r²SCAN+rVV10": {"highest_filled": -10.18}, "HSE06-D3(BJ)": {"highest_filled": -11.37, "lowest_empty": -3.17}}, "dipole_e_Å": 0.0, "positions_Å": "Al16 10.92 3.88 14.53; F100 12.66 4.09 14.42; F101 10.80 5.52 15.13; F102 10.51 4.20 12.88; F103 9.29 3.56 15.10; F104 11.20 2.14 14.41"}, {"state": "the surface with 1 Me₂amd on its Al atom and 1 F fewer", "formula": "Al₄₈C₄H₉N₂F₁₄₃", "other_starts_relaxed_by_dft_lie_higher_by_eV": [0.04], "bonded_neighbours_Å": {"Al16": "F103 1.79, F101 1.81, F100 1.81, F177 1.82, F102 1.87, N192 1.94"}, "bonds_that_tie_it_to_the_surface_Å": {"Al16": [1.79, 1.81, 1.81, 1.82, 1.87]}, "ligands'_bonds_to_metal_atoms_Å": ["Me₂amd: N192–Al16 1.94, N196–Al18 1.89"], "rise_from_its_starting_place_Å": 0.26, "bader_charges_e": {"Al16": 2.64, "N192": -1.43, "N196": -1.44, "sum over the ligands": -0.75}, "gap_eV": {"r²SCAN+rVV10": 4.14, "HSE06-D3(BJ)": 5.01}, "dipole_e_Å": 1.16}, {"state": "the surface with 2 Me₂amd on its Al atom and 2 F fewer", "formula": "Al₄₈C₈H₁₈N₄F₁₄₂", "other_starts_relaxed_by_dft_lie_higher_by_eV": [0.22, 0.22, 0.51], "bonded_neighbours_Å": {"Al16": "F102 1.78, F100 1.80, F103 1.84, F101 1.98, N191 2.03, N210 2.26"}, "bonds_that_tie_it_to_the_surface_Å": {"Al16": [1.78, 1.8, 1.84, 1.98]}, "ligands'_bonds_to_metal_atoms_Å": ["Me₂amd: N191–Al16 2.03, N195–Al18 1.92", "Me₂amd: N206–Al31 1.96, N210–Al15 2.07, N210–Al16 2.26"], "rise_from_its_starting_place_Å": 0.52, "bader_charges_e": {"Al16": 2.62, "N191": -1.38, "N195": -1.45, "N206": -1.41, "N210": -1.39, "sum over the ligands": -1.52}, "gap_eV": {"r²SCAN+rVV10": 3.96, "HSE06-D3(BJ)": 5.03}, "band_edges_from_the_vacuum_eV": {"r²SCAN+rVV10": {"highest_filled": -6.13, "lowest_empty": -2.18}, "HSE06-D3(BJ)": {"highest_filled": -6.75, "lowest_empty": -1.72}}, "dipole_e_Å": 2.06, "positions_Å": "Al15 11.10 7.48 14.85; Al16 10.98 3.73 15.05; Al18 10.75 0.42 14.75; Al31 7.78 7.24 14.65; F100 12.69 4.16 14.70; F101 10.65 4.18 13.16; F102 9.22 3.48 15.16; F103 11.17 2.08 14.27; N191 11.33 2.77 16.80; C192 12.43 3.01 17.76; C193 10.52 1.80 17.27; C194 10.17 1.74 18.73; N195 10.04 0.86 16.48; C196 8.97 0.01 17.01; H197 13.21 3.59 17.30; H198 12.87 2.06 18.06; H199 12.13 3.53 18.66; H200 10.56 0.83 19.20; H201 10.54 2.59 19.29; H202 9.09 1.70 18.84; H203 8.71 -0.77 16.30; H204 8.07 0.59 17.24; H205 9.26 -0.52 17.92; N206 8.46 6.73 16.41; C207 7.45 7.01 17.45; C208 9.45 5.95 16.74; C209 9.36 5.20 18.03; N210 10.65 5.78 15.95; C211 11.77 5.85 16.98; H212 6.91 7.91 17.17; H213 6.73 6.19 17.53; H214 7.92 7.18 18.42; H215 9.70 5.80 18.88; H216 9.96 4.30 17.98; H217 8.32 4.92 18.20; H218 11.86 6.87 17.35; H219 11.59 5.20 17.81; H220 12.70 5.55 16.53"}, {"state": "H(Me₂amd)", "formula": "C₄H₁₀N₂", "other_starts_relaxed_by_dft_lie_higher_by_eV": [0.05], "bonded_neighbours_Å": {"H1": "N2 1.00"}, "bader_charges_e": {"H1": 0.39, "N6": -1.24}}, {"state": "HF", "formula": "HF", "bonded_neighbours_Å": {"H1": "F2 0.92"}, "bader_charges_e": {"H1": 0.72, "F2": -0.72}}, {"state": "the surface without its Al atom and 3 F", "formula": "Al₄₇F₁₄₁", "other_starts_relaxed_by_dft_lie_higher_by_eV": [0.11, 0.31], "bonded_neighbours_Å": {"F100": "Al14 1.70", "F101": "Al17 1.64", "Al35": "F176 1.64, F146 1.74, F91 1.78, F103 1.85, F141 1.87", "Al15": "F174 1.64, F98 1.77, F97 1.80, F99 1.82, F137 1.84", "Al17": "F101 1.64, F60 1.76, F114 1.81, F64 1.83, F102 1.83", "Al44": "F179 1.64, F171 1.72, F166 1.77, F167 1.85, F172 1.88", "F99": "Al43 1.78, Al15 1.82", "Al43": "F170 1.73, F168 1.75, F172 1.76, F169 1.77, F99 1.78"}, "gap_eV": {"r²SCAN+rVV10": 6.02, "HSE06-D3(BJ)": 7.42}, "dipole_e_Å": 0.46, "positions_Å": "Al15 11.12 7.30 14.75; Al17 10.87 0.34 14.80; Al35 7.53 3.87 14.70; Al43 14.56 7.33 14.50; Al44 14.53 3.80 14.86; F99 12.89 7.02 15.03; F100 10.51 4.28 12.85; F101 11.01 1.89 15.33"}, {"state": "AlF(Me₂amd)₂", "formula": "AlC₈H₁₈N₄F", "bonded_neighbours_Å": {"Al1": "F2 1.68, N18 1.92, N3 1.92, N22 2.00, N7 2.00, C20 2.38, C5 2.38"}, "bader_charges_e": {"Al1": 2.56, "F2": -0.9, "N3": -1.46, "N7": -1.42, "N18": -1.46, "N22": -1.43}, "homo_lumo_gap_eV": {"r²SCAN+rVV10": 4.32, "HSE06-D3(BJ)": 4.81}, "positions_Å": "Al1 9.68 10.57 9.75; F2 9.97 11.30 11.23; N3 10.69 9.03 9.24; C4 11.84 8.58 8.50; C5 9.81 8.19 9.80; C6 9.99 6.71 9.83; N7 8.81 8.86 10.33; C8 7.77 8.26 11.13; H9 12.36 9.45 8.11; H10 12.55 8.02 9.12; H11 11.58 7.95 7.64; H12 10.09 6.33 8.81; H13 9.16 6.20 10.31; H14 10.92 6.45 10.35; H15 8.17 7.69 11.98; H16 7.14 9.04 11.53; H17 7.13 7.58 10.54; N18 8.34 11.29 8.58; C19 6.96 11.18 8.19; C20 9.21 12.12 8.00; C21 8.82 13.08 6.93; N22 10.42 11.95 8.50; C23 11.54 12.78 8.16; H24 6.49 10.40 8.78; H25 6.85 10.90 7.13; H26 6.40 12.11 8.35; H27 9.67 13.67 6.58; H28 8.05 13.76 7.29; H29 8.40 12.54 6.07; H30 11.86 12.66 7.12; H31 11.36 13.84 8.34; H32 12.39 12.49 8.80"}, {"state": "AlF₃", "formula": "AlF₃", "bonded_neighbours_Å": {"Al1": "F4 1.63, F3 1.63, F2 1.63"}, "bader_charges_e": {"Al1": 2.6, "F4": -0.87}}, {"state": "the surface without its Al atom and 3 F, with its other metal atoms free to change sites", "formula": "Al₄₇F₁₄₁", "other_starts_relaxed_by_dft_lie_higher_by_eV": [0.34, 0.46, 0.76, 0.89], "bonded_neighbours_Å": {"Al44": "F101 1.77, F100 1.78, F99 1.81, F91 1.90, F102 1.93, F142 1.97", "F102": "Al17 1.89, Al44 1.93", "F99": "Al44 1.81, Al15 1.90", "F100": "Al44 1.78, Al14 1.80", "F101": "Al44 1.77, Al35 1.84", "Al35": "F177 1.63, F175 1.81, F104 1.82, F178 1.83, F101 1.84", "Al16": "F136 1.76, F149 1.78, F105 1.80, F178 1.82, F104 1.82, F103 1.83", "Al33": "F171 1.63, F148 1.77, F147 1.80, F172 1.81, F166 1.89"}, "gap_eV": {"r²SCAN+rVV10": 6.68, "HSE06-D3(BJ)": 8.1}, "dipole_e_Å": 0.27}]}, "run_times": ["r²SCAN+rVV10 relaxation in our DFT code, with the learned potential PET-MAD choosing the steps, 16 runs (188 to 220 atoms): 57 to 769 s each on 16 vCPUs (AMD EPYC, AMD EPYC 9755, Intel Xeon, Intel Xeon 6975P-C).", "r²SCAN+rVV10 single point in our DFT code, with a search for lower electronic states, 16 runs (188 to 220 atoms): 75 to 443 s each on 16 vCPUs (AMD EPYC, AMD EPYC 9755, Intel Xeon, Intel Xeon 6975P-C).", "search for low forms with the learned potential PET-MAD and D3(BJ), 5 runs (188 to 220 atoms): 2,909 to 7,490 s each on 16 vCPUs (AMD EPYC, Intel Xeon).", "search for low forms with the learned potential PET-MAD and D3(BJ), 3 runs (188 to 192 atoms): 2,976 to 3,801 s each on 32 vCPUs (AMD EPYC).", "rev-vdW-DF2 single point in our DFT code, with a search for lower electronic states, 5 runs (188 to 220 atoms): 57 to 199 s each on 16 vCPUs (AMD EPYC, AMD EPYC 9755).", "RPBE single point in our DFT code, with a search for lower electronic states, 5 runs (188 to 220 atoms): 40 to 154 s each on 16 vCPUs (AMD EPYC, AMD EPYC 9755, Intel Xeon).", "HSE06-D3(BJ) single point in our DFT code, with a search for lower electronic states, 2 runs (188 to 192 atoms): 16 to 24 s each on one H200.", "ωB97M-V single point in our DFT code, with a search for lower electronic states, 2 runs (188 to 192 atoms): 45 to 52 s each on one H200.", "HSE06-D3(BJ) single point in our DFT code, with a search for lower electronic states (206 atoms): 1,224 s on 16 vCPUs (Intel Xeon).", "a run of our DFT code that needed more memory (206 atoms): 510 s on 16 vCPUs (AMD EPYC).", "ωB97M-V single point in our DFT code, with a search for lower electronic states (206 atoms): 1,169 s on 32 vCPUs (AMD EPYC).", "HSE06-D3(BJ) single point in our DFT code, with a search for lower electronic states, 2 runs (188 to 220 atoms): 24 to 29 s each on one H100.", "ωB97M-V single point in our DFT code, with a search for lower electronic states, 2 runs (188 to 220 atoms): 46 to 57 s each on one H100.", "search for a molecule's low forms with the learned potential OrbMol-v2, 4 runs (2 to 32 atoms): 16 to 201 s each on 8 vCPUs (AMD EPYC).", "r²SCAN+rVV10 relaxation of a molecule in our DFT code, with the learned potential OrbMol-v2 choosing the steps, 5 runs (2 to 32 atoms): 12 to 93 s each on 16 vCPUs (AMD EPYC).", "r²SCAN+rVV10 single point of a molecule in our DFT code, with a search for lower electronic states, 4 runs (2 to 16 atoms): 29 to 47 s each on 8 vCPUs (AMD EPYC).", "rev-vdW-DF2 single point of a molecule in our DFT code, with a search for lower electronic states, 3 runs (2 to 16 atoms): 18 to 47 s each on 8 vCPUs (AMD EPYC).", "RPBE single point of a molecule in our DFT code, with a search for lower electronic states, 3 runs (2 to 16 atoms): 9 to 29 s each on 8 vCPUs (AMD EPYC).", "HSE06-D3(BJ) single point of a molecule in our DFT code, with a search for lower electronic states, 2 runs (16 to 32 atoms): 27 to 95 s each on 16 vCPUs (AMD EPYC, Intel Xeon).", "ωB97M-V single point of a molecule in our DFT code, with a search for lower electronic states, 2 runs (16 to 32 atoms): 129 to 663 s each on 16 vCPUs (AMD EPYC, Intel Xeon).", "HSE06-D3(BJ) single point of a molecule in our DFT code, with a search for lower electronic states, 2 runs (2 to 4 atoms): 19 to 20 s each on 8 vCPUs (AMD EPYC).", "ωB97M-V single point of a molecule in our DFT code, with a search for lower electronic states, 2 runs (2 to 4 atoms): 63 to 66 s each on 8 vCPUs (AMD EPYC).", "r²SCAN+rVV10 single point of a molecule in our DFT code, with a search for lower electronic states (32 atoms): 78 s on 16 vCPUs (Intel Xeon).", "rev-vdW-DF2 single point of a molecule in our DFT code, with a search for lower electronic states (32 atoms): 58 s on 16 vCPUs (Intel Xeon).", "RPBE single point of a molecule in our DFT code, with a search for lower electronic states (32 atoms): 30 s on 16 vCPUs (Intel Xeon).", "r²SCAN+rVV10 single point of the bulk crystal in our DFT code, with a search for lower electronic states (8 atoms): 4 s on 16 vCPUs (AMD EPYC).", "rev-vdW-DF2 single point of the bulk crystal in our DFT code, with a search for lower electronic states (8 atoms): 4 s on 16 vCPUs (AMD EPYC).", "RPBE single point of the bulk crystal in our DFT code, with a search for lower electronic states (8 atoms): 3 s on 16 vCPUs (AMD EPYC).", "HSE06-D3(BJ) single point of the bulk crystal in our DFT code, with a search for lower electronic states (8 atoms): 42 s on 16 vCPUs (AMD EPYC).", "ωB97M-V single point of the bulk crystal in our DFT code, with a search for lower electronic states (8 atoms): 23 s on one H200."]}